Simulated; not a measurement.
{"formula": "Y2Pd2Zn15", "space_group": "R-3m", "property": "electric field gradients and quadrupole couplings", "method": {"name": "r²SCAN", "program": "our DFT code", "known_error": "In our tests on 74 crystals, 83 quadrupole couplings of various elements lay typically 10% from the measured ones, and within 25% four times in five, though small ones can be far off."}, "notes": ["The gradients are for atoms at rest. Vzz is the tensor's principal value of largest size. A coupling is the size of eQVzz/h, for the isotope's tabulated quadrupole moment Q (Stone, IAEA, INDC(NDS)-0833, 2021). A site's number counts its element's sites in the structure's order.", "The gradient at Pd is what is left of large parts that cancel. In our repeats of gradients over 0.3 × 10²¹ V/m² that passed our other checks, our DFT code's and VASP's sizes differed by over a quarter at 3 of 36 sites of Pd and 12 of 55 of Pt."], "caution": "Some of these results are doubtful; see the notes after them.", "values": {"sites": {"Y": {"Vzz_1e21_V_per_m2": -1.78, "asymmetry": 0.0}, "Pd": {"Vzz_1e21_V_per_m2": 2.81, "asymmetry": 0.0, "isotope": "105Pd", "quadrupole_coupling_size_MHz": 44.9, "highest_NQR_line_MHz": 13.5}, "Zn1": {"Vzz_1e21_V_per_m2": -2.65, "asymmetry": 0.88, "Vzz_axis": "towards a neighbouring Pd", "isotope": "67Zn", "quadrupole_coupling_size_MHz": 7.8, "highest_NQR_line_MHz": 2.11}, "Zn2": {"Vzz_1e21_V_per_m2": -2.31, "asymmetry": 0.62, "Vzz_axis": "at 38° to its shortest bond (to Zn)", "isotope": "67Zn", "quadrupole_coupling_size_MHz": 6.81, "highest_NQR_line_MHz": 1.92}, "Zn3": {"Vzz_1e21_V_per_m2": 1.8, "asymmetry": 0.52, "Vzz_axis": "along c", "isotope": "67Zn", "quadrupole_coupling_size_MHz": 5.3, "highest_NQR_line_MHz": 1.52}}}, "structure": {"cell": {"a": 8.898, "c": 12.893}, "sites": [["Y", "6c", 0, 0, 0.3384], ["Pd", "6c", 0, 0, 0.1099], ["Zn", "9d", 0.5, 0, 0.5], ["Zn", "18f", 0.2888, 0, 0], ["Zn", "18h", 0.1636, 0.8364, 0.4862]], "relaxed_in": "r²SCAN", "starting_structure": "a calculated one from the Alexandria database"}, "ground_state": {"method": "r²SCAN", "program": "our DFT code", "energy_above_hull_meV_per_atom": 6, "magnetic_order": "none"}, "notes_on_the_results": {"notes": ["At Y and Pd, a coarser mesh of k-points may change the gradient by up to a quarter, or by 0.04 × 10²¹ V/m² where it is small.", "Where the asymmetry is near 1, Vzz's sign and axis say little."]}, "run_times": {"this_property": ["Our DFT code, r²SCAN single point with electric field gradients, 2 runs (19 atoms): 22 s (400 k-points) and 38 s (686 k-points) on 16 vCPUs (Intel Xeon)."]}}